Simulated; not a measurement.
{"formula": "Al23B50", "space_group": "P-1", "property": "Bader charges", "method": {"name": "r²SCAN, with Bader's analysis of the density", "program": "our DFT code", "known_error": "In our tests on over 100 crystals, our DFT code's and VASP's mean charges of an element differed by 0.01 e in the median, and by about 0.3 e at most, in perchlorates, where our DFT code's match a calculation with all the electrons."}, "notes": ["Sites are numbered by element in the order of the structure's list, and are given only where an element's atoms differ by 0.05 e or more.", "A Bader charge is not an oxidation state: in a salt it's usually smaller, and in an alloy it also counts how the atoms share the space.", "Our own script averages the atoms' charges, and gives any maximum of the density on a bond between two like atoms of a non-metal or metalloid to those atoms.", "Electrons between the atoms, as in an electride, count as an atom's unless the density has a maximum there."], "values": {"mean_charges_e": {"Al": 2.35, "B": -1.08}, "charges_of_unlike_sites_e": {"B1": -1.04, "B2": -1.0, "B3": -1.0, "B4": -1.15, "B5": -1.19, "B6": -1.02, "B7": -1.03, "B8": -1.02, "B9": -1.03, "B10": -1.11, "B11": -0.99, "B12": -1.13, "B13": -1.16, "B14": -1.16, "B15": -1.05, "B16": -0.99, "B17": -1.1, "B18": -1.11, "B19": -1.03, "B20": -1.18, "B21": -1.1, "B22": -1.14, "B23": -1.07, "B24": -1.15, "B25": -1.08}, "mean_basin_volumes_Å3": {"Al": 4.1, "B": 10.6}}, "structure": {"cell": {"a": 6.101, "b": 10.211, "c": 10.198, "alpha": 95.7, "beta": 96.84, "gamma": 95.44}, "sites": [["Al", "1a", 0, 0, 0], ["Al", "2i", 0.0397, 0.5991, 0.119], ["Al", "2i", 0.1207, 0.802, 0.3622], ["Al", "2i", 0.1565, 0.3943, 0.4726], ["Al", "2i", 0.1952, 0.9955, 0.6031], ["Al", "2i", 0.2314, 0.6071, 0.7213], ["Al", "2i", 0.2818, 0.1984, 0.8415], ["Al", "2i", 0.3068, 0.8012, 0.9532], ["Al", "2i", 0.3567, 0.3949, 0.0836], ["Al", "2i", 0.3896, 0.0069, 0.2007], ["Al", "2i", 0.4419, 0.5985, 0.3203], ["Al", "2i", 0.4675, 0.1992, 0.4331], ["B", "2i", 0.0199, 0.6332, 0.8936], ["B", "2i", 0.0197, 0.9661, 0.2269], ["B", "2i", 0.0602, 0.2334, 0.0128], ["B", "2i", 0.0605, 0.5679, 0.3462], ["B", "2i", 0.0982, 0.8311, 0.1351], ["B", "2i", 0.1003, 0.1666, 0.4672], ["B", "2i", 0.14, 0.4337, 0.2532], ["B", "2i", 0.1399, 0.7667, 0.5865], ["B", "2i", 0.1795, 0.0331, 0.3739], ["B", "2i", 0.18, 0.3665, 0.7072], ["B", "2i", 0.22, 0.9671, 0.8265], ["B", "2i", 0.2213, 0.6339, 0.4922], ["B", "2i", 0.2595, 0.2323, 0.6148], ["B", "2i", 0.2603, 0.5657, 0.9479], ["B", "2i", 0.298, 0.8332, 0.7335], ["B", "2i", 0.3, 0.1668, 0.0662], ["B", "2i", 0.34, 0.4334, 0.8538], ["B", "2i", 0.3397, 0.7661, 0.1871], ["B", "2i", 0.3805, 0.3669, 0.3066], ["B", "2i", 0.383, 0.0348, 0.9721], ["B", "2i", 0.4202, 0.6329, 0.0937], ["B", "2i", 0.4198, 0.9657, 0.4276], ["B", "2i", 0.4584, 0.233, 0.2134], ["B", "2i", 0.4584, 0.5661, 0.5466], ["B", "2i", 0.4997, 0.1665, 0.6665]], "relaxed_in": "r²SCAN", "starting_structure": "a calculated one from the Materials Project"}, "ground_state": {"method": "r²SCAN", "program": "our DFT code", "energy_above_hull_meV_per_atom": 0, "magnetic_order": "none"}, "run_times": {"this_property": ["Our DFT code, r²SCAN single point with Bader charges (73 atoms, 396 k-points): 3.2 min on 16 vCPUs (AMD EPYC)."]}}